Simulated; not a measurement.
{"material": "amorphous SiO₂/largely crystalline HfO₂ with an oxide layer of 75% Dy and 25% Ca", "family": "dipole layers between amorphous silica and largely crystalline hafnia", "design": {"dopant": "Ca", "codopant": "Dy", "share": 75}, "added_cations_1e14_per_cm2": {"Ca": 1.81, "Dy": 5.44}, "method": "Learned potentials made this structure. NEP89 quenched the two films, and PET-MAD relaxed them, and then, with every mass set to 25 u, melted the middle of the stack at 5000 K, held it at 3200 K for 4.5 ps, cooled it to 1400 K in 9 ps and then to 100 K, and relaxed it. r²SCAN in our DFT code at 500 eV (PAW, Γ point, dipole correction) then relaxed it for up to 12 steps, towards 0.12 eV/Å. Atoms tagged 0 stayed where the potentials put them, and those tagged 2 moved as one body. The undoped stacks' and crystalline oxides' values were calculated beforehand in our DFT code, with the same PAW files. A threshold shift is the vacuum step of a blank, which is the same stack with a layer of HfO₂, less this stack's. The learned potential is poor for open 4f shells, so it melted Y in place of Dy, and only the DFT relaxation tells the two apart. There Dy is trivalent, with its 4f electrons held in the core, so their levels are left out of the gap.", "check_against_measurements": "This method missed its check: for six elements, differences between mean shifts were 0.32 V off, where 0.25 was allowed and predicting no change gives 0.44. That supports a large change's direction, and not its size. The other quantities are unchecked. No measured shift was compared for Ca. Measured with Dy alone, in other stacks: about −0.25 V from a 1 nm cap, of which an unknown share reached the interface (Van Elshocht et al., Journal of Vacuum Science and Technology B 27, 209, 2009).", "limits": "There is no silicon channel, gate metal or fixed charge, and the layer was put at the interface by hand. The potentials have no explicit long-range electrostatics. PET-MAD's energies favour large dipoles more than r²SCAN's do, so it probably exaggerates differences between layers. The slab's free faces can set its gap. The melt's height is fixed by an assumed volume for each oxide, which the added thickness mostly repeats.", "note": "This is one small glass. Its step scatters from glass to glass by 0.6 to 1.2 V, depending on the layer, so only the mean of many is a prediction. A state's shares are as our DFT code divides it among the atoms, and another division would give other shares.", "caution": "Some of these results are doubtful; see the notes after them.", "zero_of_the_shifts": "The blank only adds HfO₂ to HfO₂, which should shift nothing, yet its vacuum step lies 0.26 ± 0.05 V from that of the stack with no layer, for an unknown cause. So the zero of these shifts is unsure by about that much, and those from the blank were mostly more negative than the measured ones.", "threshold_shift_of_all_cells_V": {"mean": -0.595, "standard_error": 0.078, "cells": 128, "mean_from_the_stack_with_no_layer": -0.33}, "r2SCAN": {"vacuum_step_hafnia_less_silica_eV": -0.709, "slab_gap_eV": 4.52, "highest_filled_state_shares": {"Si": 0.02, "O": 0.96, "Hf": 0.01, "Ca": 0.01, "Dy": 0.01}, "lowest_empty_state_shares": {"Si": 0.0, "O": 0.39, "Hf": 0.6, "Ca": 0.0, "Dy": 0.0}, "threshold_shift_V": -1.204, "largest_force_left_eV_per_angstrom": 0.075, "dopants": {"Ca": {"effective_coordination_number": 5.76, "oxygen_bond_angstrom": 2.37, "share_of_its_oxygens_on_Si": 0.67, "share_of_its_oxygens_on_Hf": 0.42}, "Dy": {"effective_coordination_number": 5.33, "oxygen_bond_angstrom": 2.265, "share_of_its_oxygens_on_Si": 0.4, "share_of_its_oxygens_on_Hf": 0.67}}, "Si_O_Si_bridges": 41, "oxygens_on_one_Si": 14, "O_O_bonds": 0}, "structure_from_the_learned_potentials": {"cell_angstrom": [10.5, 10.5, 29.0], "elements": "Si Si O O O O Si Si O Si Si Si O O Si O O O O O Si Si Si O Si Si O O Si Si O Si O O O O O Si Si O O O O O O O O O O O Si O Si O O O Si O O O Si O O O O O O O O Si Si O O O O O O O O Hf Hf O Hf Hf O O Hf O O Hf Hf O O O Hf O O O O O O O Hf O O Hf Hf Hf Hf O O Hf Hf O O O Hf Hf O O O O O O Hf O O Hf Hf O O O O Hf O O Hf O O O Hf O Hf O O Ca Ca O O O O Dy O O Dy Dy Dy O O O Dy O Dy", "tags": "0101000101110111110101010110000011101111000110111011010110100001100110101222221122222221122112121212111111122221122122211121221212122111112211111111111111111111111", "positions_angstrom": [[0.085, 1.847, 6.263], [0.989, 7.978, 9.283], [5.733, 1.923, 8.926], [10.124, 5.981, 14.405], [9.48, 2.924, 5.632], [9.494, 8.159, 6.203], [8.336, 3.964, 6.259], [1.343, 10.11, 11.584], [6.788, 7.422, 5.973], [3.424, 4.653, 14.996], [6.777, 2.505, 10.054], [3.455, 1.502, 10.969], [6.843, 3.628, 5.684], [2.141, 9.808, 12.921], [5.178, 9.398, 10.423], [5.396, 0.668, 16.814], [5.317, 9.233, 12.037], [10.214, 10.422, 11.777], [8.656, 5.58, 6.154], [9.411, 8.269, 13.149], [0.212, 9.227, 6.554], [10.281, 5.238, 10.555], [4.4, 2.756, 8.53], [6.786, 6.756, 10.49], [8.275, 7.118, 6.635], [7.585, 7.924, 9.687], [1.294, 8.802, 10.632], [4.267, 8.167, 5.192], [3.259, 9.254, 5.942], [3.869, 7.798, 8.31], [1.657, 8.867, 5.831], [5.261, 3.991, 5.945], [9.86, 2.72, 16.282], [6.639, 9.275, 9.662], [1.898, 4.91, 14.377], [4.216, 2.88, 5.32], [4.312, 0.255, 10.302], [10.287, 2.059, 14.88], [6.415, 9.722, 13.115], [6.714, 4.818, 12.514], [1.594, 2.156, 5.714], [10.28, 0.24, 6.067], [2.362, 7.375, 8.738], [4.472, 8.104, 9.768], [1.902, 0.98, 10.883], [8.092, 7.309, 8.255], [8.33, 1.896, 9.714], [3.645, 2.84, 9.989], [6.791, 4.139, 9.974], [3.715, 9.208, 7.512], [7.211, 5.284, 11.087], [8.894, 8.449, 10.514], [5.203, 6.975, 5.871], [3.493, 5.883, 16.115], [8.313, 3.641, 7.839], [7.769, 10.119, 12.265], [9.098, 9.214, 11.928], [0.012, 2.103, 7.864], [0.203, 6.554, 9.66], [4.516, 6.73, 7.31], [3.172, 1.799, 5.991], [5.078, 5.465, 5.245], [3.427, 1.845, 7.602], [0.692, 5.073, 11.937], [10.166, 3.814, 9.723], [3.462, 0.288, 5.434], [4.916, 3.97, 7.557], [3.836, 1.85, 12.512], [6.613, 2.111, 11.601], [9.313, 2.744, 8.733], [0.448, 4.87, 13.552], [0.502, 9.185, 8.172], [8.981, 1.193, 14.411], [4.26, 4.269, 21.996], [1.783, 2.514, 23.753], [4.592, 6.019, 23.807], [9.842, 2.512, 23.808], [1.783, 6.016, 23.754], [8.003, 7.702, 18.144], [9.398, 6.204, 18.645], [3.149, 9.516, 22.28], [7.032, 9.517, 23.752], [5.737, 7.765, 23.382], [0.486, 4.261, 23.383], [4.26, 0.767, 21.996], [1.732, 7.766, 21.795], [0.485, 7.762, 23.382], [3.748, 3.108, 15.39], [6.875, 2.847, 15.247], [0.488, 0.762, 23.383], [8.4, 9.515, 22.28], [3.004, 2.48, 20.152], [3.003, 6.051, 20.113], [9.512, 0.763, 21.995], [7.155, 0.94, 15.746], [6.982, 7.762, 21.795], [0.591, 2.643, 19.581], [1.783, 9.514, 23.753], [2.528, 9.484, 20.124], [7.034, 6.017, 23.755], [5.475, 4.516, 17.866], [2.582, 7.592, 17.936], [6.742, 4.306, 19.536], [3.868, 9.174, 15.578], [7.92, 0.787, 17.892], [1.64, 7.662, 19.705], [1.775, 4.208, 19.74], [3.148, 6.018, 22.281], [5.735, 0.765, 23.383], [4.591, 9.515, 23.807], [7.03, 2.514, 23.752], [8.647, 7.911, 14.962], [9.214, 9.421, 17.848], [9.843, 6.013, 23.805], [1.732, 4.265, 21.797], [5.616, 6.149, 19.747], [8.399, 2.512, 22.281], [8.399, 6.013, 22.28], [4.589, 2.518, 23.808], [8.101, 9.547, 20.062], [5.724, 2.418, 19.341], [0.09, 0.303, 18.495], [9.51, 4.261, 21.996], [8.111, 2.467, 20.166], [3.149, 2.517, 22.28], [6.982, 0.764, 21.796], [5.232, 7.66, 17.522], [5.734, 4.266, 23.384], [1.767, 0.844, 19.578], [6.979, 4.266, 21.797], [8.088, 6.019, 20.21], [1.732, 0.767, 21.795], [9.51, 7.764, 21.993], [6.677, 7.885, 19.612], [6.71, 8.448, 14.051], [10.378, 8.085, 18.941], [6.831, 0.777, 19.679], [3.01, 0.652, 17.993], [4.261, 7.767, 21.994], [9.842, 9.512, 23.807], [4.267, 9.578, 17.473], [8.265, 4.394, 18.202], [4.138, 6.009, 18.273], [5.578, 9.637, 19.271], [8.067, 9.571, 16.036], [8.838, 1.788, 12.221], [8.488, 4.522, 15.777], [10.182, 8.292, 16.288], [5.989, 0.492, 14.041], [2.839, 4.333, 18.091], [7.432, 6.472, 15.55], [5.372, 7.091, 15.245], [8.82, 5.44, 11.169], [1.217, 1.371, 14.82], [3.114, 0.538, 14.326], [5.612, 3.184, 13.414], [1.252, 6.755, 16.082], [10.236, 3.373, 13.744], [4.601, 5.161, 14.022], [10.442, 5.528, 17.109], [4.271, 2.622, 17.667], [0.47, 5.786, 19.832], [9.425, 2.384, 18.355]]}, "structure_after_r2SCAN": {"cell_angstrom": [10.5, 10.5, 29.0], "elements": "Si Si O O O O Si Si O Si Si Si O O Si O O O O O Si Si Si O Si Si O O Si Si O Si O O O O O Si Si O O O O O O O O O O O Si O Si O O O Si O O O Si O O O O O O O O Si Si O O O O O O O O Hf Hf O Hf Hf O O Hf O O Hf Hf O O O Hf O O O O O O O Hf O O Hf Hf Hf Hf O O Hf Hf O O O Hf Hf O O O O O O Hf O O Hf Hf O O O O Hf O O Hf O O O Hf O Hf O O Ca Ca O O O O Dy O O Dy Dy Dy O O O Dy O Dy", "tags": "0101000101110111110101010110000011101111000110111011010110100001100110101222221122222221122112121212111111122221122122211121221212122111112211111111111111111111111", "positions_angstrom": [[0.085, 1.847, 6.263], [0.979, 7.972, 9.258], [5.733, 1.923, 8.926], [10.026, 5.859, 14.199], [9.48, 2.924, 5.632], [9.494, 8.159, 6.203], [8.336, 3.964, 6.259], [1.328, 10.12, 11.513], [6.788, 7.422, 5.973], [3.362, 4.577, 14.785], [6.777, 2.524, 10.032], [3.429, 1.481, 10.891], [6.843, 3.628, 5.684], [2.164, 9.823, 12.818], [5.157, 9.416, 10.33], [5.265, 0.596, 16.618], [5.257, 9.247, 11.929], [10.203, 10.442, 11.708], [8.656, 5.58, 6.154], [9.451, 8.237, 13.023], [0.212, 9.227, 6.554], [10.28, 5.244, 10.473], [4.4, 2.756, 8.53], [6.791, 6.779, 10.501], [8.275, 7.118, 6.635], [7.568, 7.938, 9.662], [1.263, 8.778, 10.614], [4.267, 8.167, 5.192], [3.259, 9.254, 5.942], [3.869, 7.798, 8.31], [1.657, 8.867, 5.831], [5.261, 3.991, 5.945], [9.92, 2.745, 16.096], [6.619, 9.285, 9.58], [1.814, 4.8, 14.238], [4.216, 2.88, 5.32], [4.274, 0.254, 10.175], [10.303, 1.99, 14.737], [6.386, 9.647, 12.988], [6.77, 4.808, 12.508], [1.594, 2.156, 5.714], [10.28, 0.24, 6.067], [2.362, 7.375, 8.738], [4.481, 8.078, 9.752], [1.878, 0.973, 10.777], [8.092, 7.309, 8.255], [8.322, 1.901, 9.702], [3.636, 2.856, 9.97], [6.785, 4.156, 9.963], [3.715, 9.208, 7.512], [7.225, 5.298, 11.076], [8.897, 8.481, 10.426], [5.203, 6.975, 5.871], [3.432, 5.806, 15.889], [8.313, 3.641, 7.839], [7.752, 10.088, 12.186], [9.107, 9.221, 11.847], [0.012, 2.103, 7.864], [0.18, 6.55, 9.571], [4.516, 6.73, 7.31], [3.172, 1.799, 5.991], [5.078, 5.465, 5.245], [3.427, 1.845, 7.602], [0.725, 5.049, 11.807], [10.171, 3.812, 9.679], [3.462, 0.288, 5.434], [4.916, 3.97, 7.557], [3.83, 1.796, 12.425], [6.596, 2.101, 11.562], [9.313, 2.744, 8.733], [0.397, 4.767, 13.381], [0.502, 9.185, 8.172], [8.986, 1.108, 14.338], [4.067, 4.141, 21.689], [1.591, 2.386, 23.446], [4.4, 5.891, 23.5], [9.65, 2.384, 23.501], [1.591, 5.888, 23.447], [7.85, 7.584, 17.853], [9.23, 6.098, 18.374], [2.957, 9.388, 21.974], [6.84, 9.39, 23.445], [5.545, 7.637, 23.075], [0.293, 4.133, 23.076], [4.067, 0.639, 21.69], [1.54, 7.639, 21.488], [0.292, 7.634, 23.075], [3.738, 3.042, 15.166], [6.861, 2.754, 15.052], [0.296, 0.634, 23.076], [8.208, 9.387, 21.973], [2.851, 2.363, 19.796], [2.826, 5.918, 19.822], [9.32, 0.635, 21.688], [7.078, 0.849, 15.588], [6.79, 7.634, 21.488], [0.421, 2.514, 19.352], [1.591, 9.386, 23.446], [2.377, 9.359, 19.82], [6.841, 5.89, 23.448], [5.302, 4.379, 17.62], [2.426, 7.466, 17.655], [6.581, 4.182, 19.256], [3.902, 9.03, 15.351], [7.795, 0.701, 17.63], [1.472, 7.54, 19.418], [1.581, 4.098, 19.432], [2.956, 5.89, 21.974], [5.542, 0.637, 23.076], [4.399, 9.387, 23.5], [6.838, 2.386, 23.445], [8.569, 7.783, 14.761], [9.069, 9.312, 17.62], [9.65, 5.885, 23.498], [1.54, 4.137, 21.49], [5.44, 6.008, 19.505], [8.206, 2.384, 21.974], [8.207, 5.885, 21.973], [4.397, 2.391, 23.502], [7.937, 9.43, 19.743], [5.554, 2.299, 19.102], [-0.065, 0.206, 18.221], [9.317, 4.133, 21.69], [7.939, 2.351, 19.877], [2.957, 2.39, 21.973], [6.79, 0.636, 21.489], [5.121, 7.545, 17.358], [5.542, 4.138, 23.077], [1.602, 0.716, 19.284], [6.787, 4.139, 21.49], [7.901, 5.903, 19.907], [1.54, 0.64, 21.489], [9.318, 7.636, 21.686], [6.494, 7.743, 19.29], [6.683, 8.303, 13.811], [10.205, 7.981, 18.718], [6.665, 0.667, 19.397], [2.831, 0.506, 17.678], [4.068, 7.639, 21.687], [9.65, 9.385, 23.5], [4.151, 9.475, 17.258], [8.111, 4.277, 17.923], [3.986, 5.88, 18.026], [5.414, 9.537, 19.02], [7.955, 9.461, 15.798], [8.793, 1.761, 12.175], [8.424, 4.435, 15.515], [10.08, 8.165, 16.089], [5.923, 0.376, 13.932], [2.646, 4.237, 17.781], [7.33, 6.364, 15.363], [5.288, 7.018, 15.034], [8.832, 5.45, 11.112], [1.24, 1.327, 14.673], [3.169, 0.504, 14.23], [5.57, 3.162, 13.308], [1.151, 6.621, 15.87], [10.209, 3.258, 13.524], [4.501, 5.113, 13.781], [10.317, 5.416, 16.881], [4.072, 2.498, 17.487], [0.292, 5.672, 19.567], [9.281, 2.295, 18.095]]}, "notes_on_the_results": {"known_limit": "Where our DFT code holds a lanthanide's 4f shell in the core, it uses pslibrary's PAW files with an added f projector. That projector was set by agreement with VASP, so a repeat in VASP isn't wholly independent. "}, "run_times": ["melt and quench of 2 cells with the learned potential PET-MAD, 64 runs (163 atoms): 2,611 to 8,496 s each on 4 vCPUs (AMD EPYC, Intel Xeon).", "r²SCAN relaxation in our DFT code, 128 runs (163 atoms): 133 to 1,072 s each on 16 vCPUs (AMD EPYC, Intel Xeon).", "HSE06 single point in our DFT code, 4 runs (163 atoms): 507 to 1,267 s each on 16 vCPUs (AMD EPYC, Intel Xeon)."]}